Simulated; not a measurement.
{"formula": "AgAlSiSe4", "space_group": "I-4", "property": "relaxed structure and formation energy", "method": {"name": "r²SCAN+rVV10", "program": "dft", "known_error": "On compounds with a large volume per atom in our tests, it missed measured formation enthalpies by 0.06 eV per atom and volumes by 1.7% on average. Its competing phases and elements may have used any of our builds. Put on one zero, their energies agreed within 0.13 meV per atom in nine of ten, but about one magnetic run in fifty ended in another state."}, "notes": ["A learned potential took the relaxation's first steps, and DFT finished it. No distortion of lower symmetry was looked for, except any that an order of spins or orbitals brings, so the crystal may be unstable against one.", "The hull is built from a list of measured and predicted phases of these elements, in the same method. Most of those were relaxed by a learned potential and then loosely by DFT, which in a few left the potential's cell as it was.", "In our tests the cohesive energies of 22 transition metals missed by 0.4 eV per atom on average, and a compound carries its elements' errors in proportion.", "The formation energy is relative to fcc Ag, fcc Al, diamond Si and trigonal Se.", "Our list of phases has no other structure of this formula, so none was compared.", "r²SCAN+rVV10 puts Cu's and Ag's filled d levels too high, so such a compound's gap is typically 0.6 to 1.1 eV too narrow, and can close."], "structure": {"cell": {"a": 5.92, "c": 9.968}, "sites": [["Ag", "2a", 0, 0, 0], ["Al", "2b", 0, 0, 0.5], ["Si", "2c", 0, 0.5, 0.25], ["Se", "8g", 0.2218, 0.2445, 0.3605]], "relaxed_in": "r²SCAN+rVV10", "before_relaxation": {"source": "a calculated one, made by putting other elements into a structure from the Materials Project or the Crystallography Open Database and relaxing it with the learned potential PET-OMat", "space_group": "I-4", "cell": {"a": 6.028, "c": 10.114}, "sites": [["Ag", "2a", 0, 0, 0], ["Al", "2b", 0, 0, 0.5], ["Si", "2c", 0, 0.5, 0.25], ["Se", "8g", 0.2186, 0.2471, 0.3618]]}}, "values": {"formation_energy_eV_per_atom": -0.617, "energy_above_hull_meV_per_atom": 6, "cohesive_energy_eV_per_atom": 3.84, "band_gap_eV": 2.56, "gap_is_direct": false, "least_direct_gap_eV": 2.87, "density_g_per_cm3": 4.55, "volume_Å3_per_atom": 24.95, "magnetic_order": "none", "dimensions_of_bonding": 3, "is_polar": false, "nearest_neighbours_Å": {"Si–Se": 2.29, "Al–Se": 2.4, "Ag–Se": 2.63}, "neighbours": {"Ag": "4 Se at 2.63 Å [AgSe₄ tetrahedron, angles 106 to 116°]", "Al": "4 Se at 2.40 Å [AlSe₄ tetrahedron]", "Si": "4 Se at 2.29 Å [SiSe₄ tetrahedron, angles 103 to 122°]", "Se": "1 Si at 2.29 Å, 1 Al at 2.40 Å and 1 Ag at 2.63 Å"}, "shortest_distances_of_other_pairs_Å": {"Ag–Si": 3.87, "Al–Si": 3.87}, "lowest_mixture_of_other_formulas": [{"formula": "AgAlSe2", "space_group": "I-42d", "share_of_atoms": 0.571, "formation_energy_eV_per_atom": -0.712, "structure_is_from": "the Materials Project"}, {"formula": "SiSe2", "space_group": "P2_1/c", "share_of_atoms": 0.429, "formation_energy_eV_per_atom": -0.504, "structure_is_by_analogy": true}], "energy_above_that_mixture_meV_per_atom": 6}, "notes_on_the_results": {"notes": ["Through its 4 Se, Ag shares corners with 4 Al and 4 Si. Through its 4 Se, Al shares corners with 4 Ag and 4 Si. Through its 4 Se, Si shares corners with 4 Ag and 4 Al.", "The SiSe₂ in the mixture lies 15 meV per atom below a measured form, which is in space group Ibam (COD 2107125).", "No moments survive from a start with parallel spins.", "The band gap is indirect, from a point near k = (0.66, 0.08, 0) to Γ. The least direct gap lies at Γ. Here k is in the reciprocal axes of the conventional cell."]}, "run_times": {"relaxation_and_ground_state": ["The learned potential PET-MAD, first guess at the structure, which DFT may not use (7 atoms): 8 s on 4 vCPUs (Intel Xeon).", "r²SCAN+rVV10 single point (7 atoms, 4×4×4 k-mesh, spin-polarised): 9 s on 4 vCPUs (Intel Xeon 6975P-C).", "r²SCAN+rVV10 single point (7 atoms, 245 k-points): 5 s on 16 vCPUs (AMD EPYC).", "r²SCAN+rVV10 relaxation (7 atoms, 4×4×4 k-mesh, 5 steps): 21 s on 4 vCPUs (Intel Xeon Platinum 8259CL).", "r²SCAN+rVV10 single point with band energies, 3 runs (7 atoms, 4×4×4 k-mesh): from 12 s (bands at 15 k-points) to 22 s (bands at 63 k-points) on 4 vCPUs (Intel Xeon), summing to 47 s.", "Together these used 7.0 vCPU-minutes."]}}